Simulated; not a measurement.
{"formula": "PtS2", "space_group": "P-3m1", "property": "the optical frequencies, with the atoms that move in each", "method": {"name": "lattice dynamics at Γ, starting from the crystal as relaxed in r²SCAN0", "program": "our DFT code", "run_in": "r²SCAN0", "as_run": ["Our DFT code calculated the vibrations at Γ by perturbation theory in r²SCAN0, for the relaxed crystal."], "in_general": "The harmonic frequencies at the zone centre of the primitive cell are calculated in the ground state's own method and magnetic order, for a metal or an insulator. They leave out the longitudinal shift, anharmonicity and the rest of the zone, so they can't show that a crystal is stable. Against 15 or more crystals' measurements, r²SCAN's and HSE06's highest frequency was typically 2 or 3% off, more if soft. Our DFT code gives the force constants, or VASP the forces on displaced atoms, from which our own scripts take them. The scripts impose the crystal's symmetry and the acoustic sum rule, and find the modes."}, "notes": ["Our DFT code calculated the vibrations at Γ by perturbation theory in r²SCAN0, for the relaxed crystal."], "values": {"lowest_optical_vibration_at_Γ_in_cm⁻¹": 330, "highest_vibration_at_Γ_without_the_longitudinal_shift_in_cm⁻¹": 358}, "structure": {"cell": {"a": 3.511, "c": 5.818}, "sites": [["Pt", "1a", 0, 0, 0], ["S", "2d", "1/3", "2/3", 0.2112]], "relaxed_in": "r²SCAN0", "starting_structure": "a measured one from the Crystallography Open Database"}, "notes_on_the_results": {"notes": ["Optical vibrations at Γ in cm⁻¹, each with the element that has the largest share of its kinetic energy: 330 (×2, 100% S), 336 (×2, 75% S), 353 (75% S), 358 (100% S). In a polar crystal these are the transverse frequencies.", "Each element's frequency in cm⁻¹, if one of its atoms moved in every primitive cell, all in step, with the other atoms held, as a root mean square over sites and directions: Pt 170 and S 319. That leaves out the forces between an atom and its own copies, the nearest 3.5 Å away, so an atom that moved alone could be far faster. The root mean square of all the frequencies at Γ, with the three acoustic ones as zero, is 278 cm⁻¹."]}, "run_times": {"this_calculation": ["Our DFT code, r²SCAN0 DFPT Γ-point phonons with their ground state (3 atoms, 288 k-points): 4.6 min on 16 vCPUs (Intel Xeon)."]}}